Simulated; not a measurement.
{"formula": "La3Pd4Al4", "space_group": "Immm", "property": "Bader charges", "method": {"name": "r²SCAN, with Bader's analysis of the density", "program": "our DFT code", "known_error": "In our tests on over 100 crystals, our DFT code's and VASP's mean charges of an element differed by 0.01 e in the median, and by about 0.3 e at most, in perchlorates, where our DFT code's match a calculation with all the electrons."}, "notes": ["Sites are numbered by element in the order of the structure's list, and are given only where an element's atoms differ by 0.05 e or more.", "A Bader charge is not an oxidation state: in a salt it's usually smaller, and in an alloy it also counts how the atoms share the space.", "Our own script averages the atoms' charges, and gives any maximum of the density on a bond between two like atoms of a non-metal or metalloid to those atoms.", "Electrons between the atoms, as in an electride, count as an atom's unless the density has a maximum there."], "structure": {"cell": {"a": 4.27, "b": 7.388, "c": 14.422}, "sites": [["La", "2a", 0, 0, 0], ["La", "4j", 0.5, 0, 0.3814], ["Pd", "4h", 0, 0.2154, 0.5], ["Pd", "4i", 0, 0, 0.2183], ["Al", "8l", 0, 0.3073, 0.3185]], "relaxed_in": "r²SCAN", "starting_structure": "a calculated one from the Alexandria database"}, "values": {"mean_charges_e": {"La": 1.42, "Pd": -2.13, "Al": 1.07}, "charges_of_unlike_sites_e": {"La1": 1.52, "La2": 1.37, "Pd1": -1.62, "Pd2": -2.65}, "mean_basin_volumes_Å3": {"La": 21.7, "Pd": 28.6, "Al": 12.0}}, "ground_state": {"method": "r²SCAN", "program": "our DFT code", "energy_above_hull_meV_per_atom": 0, "magnetic_order": "none"}, "run_times": {"this_property": ["Our DFT code, r²SCAN single point with Bader charges (11 atoms, 432 k-points): 16 s on 16 vCPUs (AMD EPYC)."]}}